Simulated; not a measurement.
{"material": "amorphous As₂Se₃", "nominal_atomic_percent": {"As": 40.0, "Se": 60.0}, "how_its_cells_were_made": "A learned potential (a NEP) cooled 6 melts of about 100 atoms (starting temperature 1200 K) at 0.7 K/ps, under 0.3 GPa, and another, PET-MAD, annealed them. VASP, in r²SCAN+rVV10 without spin, then relaxed each glass's atoms and volume at 0 K. The melts were cooled under a load, which was chosen to bring six trial glasses near their measured densities. So fast a quench leaves more disorder than a real glass has, and the composition may really crystallise or unmix.", "cell": "Number 5 of 6. One cell's values scatter about the glass's.", "atoms_in_the_cell": {"As": 40, "Se": 60}, "structure": {"method": "A learned potential's quench, last relaxed in r²SCAN+rVV10 by our DFT code.", "cubic_cell_side_angstrom": 14.274, "positions_angstrom": {"As": [[8.39, 0.08, 6.78], [0.01, 12.92, 0.25], [13.86, 1.12, 14.17], [9.92, 8.05, 3.47], [5.41, 11.14, 8.22], [0.4, 4.63, 3.83], [10.47, 5.95, 0.45], [1.6, 9.15, 2.68], [11.13, 13.0, 12.97], [9.82, 3.17, 8.21], [10.68, 3.78, 3.31], [6.25, 5.7, 8.67], [3.79, 9.76, 5.33], [11.93, 9.45, 9.35], [8.5, 9.73, 0.82], [0.52, 1.17, 3.27], [4.03, 2.09, 4.37], [1.05, 4.48, 11.6], [5.14, 1.39, 10.86], [1.23, 10.1, 12.81], [4.51, 9.1, 12.57], [5.09, 13.16, 4.99], [12.91, 5.84, 9.89], [12.16, 11.75, 6.76], [12.41, 10.63, 2.08], [0.53, 6.18, 6.83], [12.89, 1.13, 8.0], [7.09, 11.8, 4.42], [10.46, 6.86, 7.12], [7.97, 13.38, 14.22], [8.87, 2.26, 0.03], [7.31, 2.98, 3.16], [1.94, 7.03, 14.16], [1.63, 12.19, 3.51], [9.17, 6.57, 10.74], [3.2, 1.88, 13.55], [3.58, 7.93, 7.89], [0.11, 12.1, 7.93], [3.29, 12.9, 10.07], [8.27, 8.67, 11.71]], "Se": [[2.04, 4.74, 5.59], [9.03, 7.93, 8.74], [2.44, 6.92, 2.26], [13.74, 13.78, 9.54], [1.09, 1.56, 12.3], [2.38, 2.69, 2.71], [1.39, 4.68, 14.02], [10.68, 10.31, 3.77], [6.09, 3.28, 8.4], [9.11, 2.29, 6.09], [10.92, 1.38, 9.37], [10.86, 11.5, 8.77], [8.82, 13.46, 4.63], [12.18, 4.82, 1.72], [4.49, 14.21, 12.75], [3.17, 10.19, 0.01], [6.72, 11.35, 0.42], [8.63, 5.05, 2.97], [3.12, 11.76, 7.8], [12.94, 4.06, 11.55], [4.68, 7.54, 5.81], [13.25, 6.26, 4.99], [12.06, 6.8, 13.07], [0.86, 12.44, 12.36], [11.89, 14.03, 6.24], [13.84, 4.42, 8.17], [7.1, 10.58, 6.53], [7.93, 2.49, 9.59], [6.69, 2.92, 0.84], [1.43, 9.12, 5.1], [6.85, 5.82, 10.98], [8.97, 13.39, 11.96], [2.12, 13.29, 1.36], [5.68, 12.41, 10.25], [10.11, 1.78, 2.03], [0.03, 10.16, 9.3], [13.48, 12.21, 3.61], [10.21, 10.02, 12.15], [4.28, 3.35, 11.99], [8.87, 7.92, 5.64], [5.28, 0.42, 3.11], [4.51, 10.28, 3.2], [12.35, 8.38, 7.21], [13.46, 2.65, 4.62], [13.57, 8.52, 2.15], [3.29, 0.95, 9.38], [2.77, 9.68, 10.97], [9.72, 4.24, 13.21], [11.86, 1.03, 12.83], [5.94, 0.19, 6.8], [4.06, 6.77, 13.08], [5.31, 4.1, 3.92], [0.66, 6.83, 10.76], [7.7, 7.83, 13.89], [11.75, 9.04, 13.7], [10.1, 12.77, 0.9], [3.87, 5.8, 8.95], [1.58, 14.14, 5.0], [7.65, 8.54, 2.75], [5.4, 8.95, 9.2]]}}, "density": {"method": "The volume that VASP's r²SCAN+rVV10 gave after the learned potential's quench.", "known_error": "It was about 4% under the measured density in 32 chalcogenide glasses and films.", "g_per_cm3": 4.42}, "thermal_conductivity": {"method": "Calculated by the harmonic theory of Allen and Feldman, in r²SCAN+rVV10 without spin, by our plane-wave PAW DFT code. That relaxed the cell's atoms again at its volume, to 0.003 eV/Å, and found its force constants by perturbation theory, at 300 eV and Γ. They were interpolated to 4×4×4 wavevectors, with the long-ranged forces of the Born charges. A mode's diffusivity sums its couplings to the others by the heat flux, and we gave that sum's delta function a Gaussian's standard deviation of 0.39 meV, which is four spacings of the lower half of the modes. The modes have Bose–Einstein statistics, and the structure is frozen at every temperature. Anharmonicity, the long free paths of sound waves, any electrons' heat and a film's interfaces are left out.", "known_error": "It usually reads low, and it failed its check on changes. For about 35 chalcogenide glasses and films at room temperature, it gave a median of about 0.75 of the measured value, and 0.6 to 1.15 for eight in ten. Most bulk selenides read about 0.7, as did Ge₂Sb₂Te₅, the best-measured film, while one laboratory's films and two Te-rich glasses mostly read high. It followed the changes among bulk Ge–Ga–Se glasses, but among like tellurides it did worse than assuming none. Other temperatures are unchecked, and many such glasses soften or crystallise below 600 K.", "at_300_k_w_per_m_k": 0.149, "along_x_y_and_z_at_300_k_w_per_m_k": [0.127, 0.164, 0.156], "by_temperature_w_per_m_k": {"100 K": 0.13, "150 K": 0.14, "200 K": 0.145, "250 K": 0.148, "300 K": 0.149, "400 K": 0.151, "500 K": 0.151, "600 K": 0.152}}, "dielectric_response": {"method": "Perturbation theory in r²SCAN+rVV10 by our DFT code, on one shifted k-point, with the ions' part from the harmonic modes at Γ. One soft mode can dominate that part in a cell.", "known_error": "These weren't checked against measurements, and defect levels in a quenched cell's gap can inflate them. In 99 chalcogenide cells the electronic constant was a median 6% above that of a method in VASP, and the static one 9%. In this cell, the program warned that the k-points may be too few for this response.", "electronic_dielectric_constant": 8.6, "static_dielectric_constant": 12.3, "mean_born_charges_e": {"As": 1.72, "Se": -1.15}}, "run_times": ["r²SCAN+rVV10 relaxation, perturbation theory with a field and Allen–Feldman sums in our DFT code (100 atoms): 1,006 s on 16 vCPUs (AMD EPYC)."]}